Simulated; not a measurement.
{"formula": "Ba4PdTi2O10", "space_group": "Cmce", "property": "lattice thermal conductivity", "of": {"temperature_K": 600}, "method": {"name": "the phonons' Boltzmann equation with three-phonon, four-phonon and isotope scattering, and wave-like tunnelling between branches, on forces from r²SCAN", "program": "The DFT code, phono3py 4.13 and FourPhonon 1.3, with our own scripts for the force constants", "known_error": "In our test of r²SCAN near 300 K on 7 crystals with such strongly damped phonons, it was typically a factor of 1.4 from the measured value, and mostly too low."}, "notes": ["The crystal is taken as perfectly ordered, and any mixing of its elements on one kind of site, as in a solid solution, would usually lower the conductivity, and greatly if their masses differ widely.", "The conductivity is a mean over directions, for the perfect lattice as it is at 0 K, whether or not that survives to this temperature.", "The force constants were fitted to the forces in 44 randomly displaced supercells, with Born charges found by perturbation theory with r²SCAN.", "The strongest bonds set the cubic forces' share, which says little of a loosely held atom.", "The carriers' medians are weighted by the heat that each mode carries, and that of the free path needn't be the product of the other two. These medians follow whichever modes still carry the heat, so more scattering can raise them.", "Branches are counted from the lowest at each wavevector.", "The phonons' mesh has 162 wavevectors, and a listed mode's share of the heat is that of all its equivalent wavevectors together. The modes nearest Γ also stand for the longer waves that the mesh misses, so their shares, and those of the lowest frequencies, depend on the mesh. The four-phonon rates are sampled at random, so the lifetime and share of a mode that is scattered mostly that way can be far off.", "Tunnelling between branches is in the conductivity, and is left out of the shares of the heat and of the medians.", "An element's sites are numbered in the order in which the structure lists them.", "Wavevectors q are in the reciprocal axes of the conventional cell.", "The remaining notes are on the crystal's structure and ground state.", "In our tests on compounds of Rh, Ir, Pd, Pt or Au with oxygen or a halogen, the gap in r²SCAN was typically 30 to 50% narrower than HSE06's, which may itself be too wide."], "caution": "Some of these results are doubtful; see the notes after them.", "values": {"conductivity_W_per_m_K": 1.2, "conductivity_by_axis_W_per_m_K": {"a": 1.5, "b": 0.94, "c": 1.3}, "isotopically_pure_conductivity_W_per_m_K": 1.2, "conductivity_in_100_nm_grains_W_per_m_K": 1.2, "conductivity_by_axis_within_one_100_nm_grain_W_per_m_K": {"a": 1.4, "b": 0.88, "c": 1.3}, "frequency_below_which_heat_is_carried_in_100_nm_grains_cm-1": {"50%": 72, "90%": 463}, "percent_of_heat_by_the_lowest_three_branches_in_100_nm_grains": 41, "lattice_thermal_diffusivity_mm2_per_s": 0.47, "isochoric_heat_capacity_MJ_per_m3_K": 2.62, "heat_carriers": {"median_free_path_nm": 3.3, "median_speed_km_per_s": 2.4, "median_lifetime_ps": 1.8, "percent_of_heat_capacity_that_carries_half_the_heat": 1.0}, "frequency_below_which_heat_is_carried_cm-1": {"50%": 65, "90%": 444}, "percent_of_heat_by_frequency_cm-1": {"0 to 100": 64, "100 to 200": 13, "200 to 300": 5, "300 to 400": 7, "400 to 500": 4, "500 to 600": 4, "over 600": 4}, "percent_of_heat_by_branch": {"1": 19, "2": 17, "3": 10, "4": 2, "5": 2, "6": 3, "7 to 102": 48}, "modes_that_carry_the_most_heat": [{"branch": 2, "at": "q = (1/9, 0, 0)", "equivalent_wavevectors": 2, "frequency_cm-1": 17, "speed_km_per_s": 2.6, "lifetime_ps": 25, "percent_of_heat": 3.7}, {"branch": 3, "at": "q = (1/9, 0, 0)", "equivalent_wavevectors": 2, "frequency_cm-1": 36, "speed_km_per_s": 5.3, "lifetime_ps": 4.8, "percent_of_heat": 2.9}, {"branch": 3, "at": "q = (0, 0, 1/3)", "equivalent_wavevectors": 2, "frequency_cm-1": 40, "speed_km_per_s": 4.0, "lifetime_ps": 5.1, "percent_of_heat": 2.8}, {"branch": 1, "at": "q = (1/9, 0, 0)", "equivalent_wavevectors": 2, "frequency_cm-1": 17, "speed_km_per_s": 2.7, "lifetime_ps": 18, "percent_of_heat": 2.7}, {"branch": 1, "at": "q = (0, 1/3, 0)", "equivalent_wavevectors": 2, "frequency_cm-1": 22, "speed_km_per_s": 2.6, "lifetime_ps": 13, "percent_of_heat": 2.7}, {"branch": 2, "at": "q = (1/9, 0, 1/3)", "equivalent_wavevectors": 4, "frequency_cm-1": 31, "speed_km_per_s": 2.7, "lifetime_ps": 6.5, "percent_of_heat": 2.5}, {"branch": 1, "at": "q = (0, 0, 1/3)", "equivalent_wavevectors": 2, "frequency_cm-1": 24, "speed_km_per_s": 2.7, "lifetime_ps": 10, "percent_of_heat": 2.5}, {"branch": 2, "at": "q = (1/9, 1/3, 0)", "equivalent_wavevectors": 4, "frequency_cm-1": 31, "speed_km_per_s": 2.8, "lifetime_ps": 5.8, "percent_of_heat": 2.3}], "heat_capacity_weighted_anharmonic_linewidth_percent_of_frequency": 6.8, "cubic_forces_at_classical_thermal_displacements_percent_of_harmonic": 22, "four_phonon_percent_of_heat_carrying_phonons_scattering": 22, "tunnelling_percent_of_conductivity": 48}, "structure": {"cell": {"a": 5.783, "b": 13.387, "c": 13.096}, "sites": [["Ba", "8f", 0, 0.0313, 0.3599], ["Ba", "8f", 0, 0.2348, 0.1036], ["Pd", "4a", 0, 0, 0], ["Ti", "8f", 0, 0.1356, 0.845], ["O", "8e", 0.25, 0.3768, 0.25], ["O", "8f", 0, 0.0353, 0.1502], ["O", "8f", 0, 0.2312, 0.3539], ["O", "16g", 0.2253, 0.1079, 0.962]], "relaxed_in": "r²SCAN", "starting_structure": "a guess, made by putting other elements into another crystal's structure, and relaxing or resizing it with learned potentials"}, "ground_state": {"method": "r²SCAN", "program": "dft", "energy_above_hull_meV_per_atom": 0, "magnetic_order": "none"}, "notes_on_the_results": {"notes": ["The conductivity would be 22% higher without four-phonon scattering, and unchanged in the relaxation-time approximation.", "Our own correction for the longest sound waves, which phono3py's mesh samples poorly, gives 7% of the conductivity.", "The grains' walls are taken to scatter every phonon. The conductivity in grains includes 0.59 W/(m K) of tunnelling, which was calculated again with the walls' scattering added to the modes' widths. The values by axis within one grain include tunnelling.", "Tunnelling isn't calculated again for the mean values without four-phonon scattering and with one isotope of each element, but is held at 0.59 W/(m K).", "By the fitted force constants, the lowest optical mode at Γ is 55 cm⁻¹, with 56% of its kinetic energy on Ba (43% on Ba2 and 13% on Ba1), 27% on O (16% on O3) and 11% on Pd; and the lowest mode of the waves that double the cell, at q = (0, 0, 1/2), is 35 cm⁻¹, moving the atoms mostly along a, with 63% of its kinetic energy on Ba (32% on Ba2 and 31% on Ba1), 17% on O and 11% on Ti. Under 40 cm⁻¹ the fit can be off by tens of cm⁻¹, and can hide a weak instability. A mode can be low because its atoms are heavy, so these shares needn't show which atom is held most loosely.", "At 600 K its phonons are strongly damped. Heat then also shifts their frequencies, which is left out, and can change the value by a third or more.", "A separate calculation of its harmonic spectrum, by frozen waves, found no imaginary mode at its own wavevectors."]}, "run_times": {"this_property": ["Drawing of randomly displaced supercells: 3 s on 4 vCPUs (AMD EPYC).", "r²SCAN single point, 48 runs: from 11 s (102 atoms, 4 k-points) to 54 s (170 atoms, 4 k-points) on 16 vCPUs (AMD EPYC), summing to 19 min.", "r²SCAN DFPT permittivity and Born charges with their ground state (34 atoms, 30 k-points, further k-points of its own for the field's response): 44 s on 16 vCPUs (AMD EPYC).", "phono3py and FourPhonon, phonon Boltzmann transport with three-phonon scattering and randomly sampled four-phonon processes, after a fit of force constants to given forces (34 atoms, 162 three-phonon q-points): 6.1 min on 16 vCPUs (Intel Xeon).", "Together these used 7.0 vCPU-hours."]}}